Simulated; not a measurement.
{"formula": "Rb2KCl3", "space_group": "Immm", "property": "electric field gradients and quadrupole couplings", "method": {"name": "r²SCAN+rVV10", "program": "dft", "known_error": "In our tests on 74 crystals, 83 quadrupole couplings of various elements lay typically 10% from the measured ones, and within 25% four times in five, though small ones can be far off."}, "notes": ["The gradients are for atoms at rest. Vzz is the tensor's principal value of largest size. A coupling is the size of eQVzz/h, for the isotope's tabulated quadrupole moment Q (Stone, IAEA, INDC(NDS)-0833, 2021). A site's number counts its element's sites in the structure's order.", "The remaining notes are on the crystal's structure and ground state.", "The gap of a halide in r²SCAN+rVV10 is typically 25 to 35% too narrow, by our tests."], "caution": "Some of these results are doubtful; see the notes after them.", "values": {"sites": {"Rb": {"Vzz_1e21_V_per_m2": 0.62, "asymmetry": 0.23, "isotope": "87Rb", "quadrupole_coupling_size_MHz": 2.01, "highest_NQR_line_MHz": 1.01}, "K": {"Vzz_1e21_V_per_m2": -0.52, "asymmetry": 0.9, "isotope": "39K", "quadrupole_coupling_size_MHz": 0.765, "highest_NQR_line_MHz": 0.431}, "Cl1": {"Vzz_1e21_V_per_m2": 0.88, "asymmetry": 0.61, "Vzz_axis": "along b (towards a neighbouring K)", "isotope": "35Cl", "quadrupole_coupling_size_MHz": 1.74, "highest_NQR_line_MHz": 0.925}, "Cl2": {"Vzz_1e21_V_per_m2": -0.43, "asymmetry": 0.71, "Vzz_axis": "along b (towards a neighbouring Rb)", "isotope": "35Cl", "quadrupole_coupling_size_MHz": 0.856, "highest_NQR_line_MHz": 0.463}}}, "structure": {"cell": {"a": 4.547, "b": 6.458, "c": 13.69}, "sites": [["Rb", "4i", 0, 0, 0.3318], ["K", "2a", 0, 0, 0], ["Cl", "2d", 0.5, 0, 0.5], ["Cl", "4j", 0.5, 0, 0.1585]], "relaxed_in": "r²SCAN+rVV10", "starting_structure": "a calculated one from the Alexandria database"}, "ground_state": {"method": "r²SCAN+rVV10", "program": "dft", "energy_above_hull_meV_per_atom": 8, "magnetic_order": "none"}, "notes_on_the_results": {"notes": ["By Löwdin's projections, Cl1's p orbital along the axis of Vzz holds 1.93 electrons, and the two across it 1.94 each on average; Cl2's p orbital along the axis of Vzz holds 1.94 electrons, and the two across it 1.94 each on average. These counts move charge from anions to cations, so they compare only between sites with like neighbours, and to about 0.03 electron. In our tests an imbalance of under 0.2 electron followed the gradient poorly.", "Where the asymmetry is near 1, Vzz's sign and axis say little."]}, "run_times": {"this_property": ["r²SCAN+rVV10 single point with electric field gradients (6 atoms, 192 k-points): 16 s on 4 vCPUs (Intel Xeon).", "r²SCAN+rVV10 single point (6 atoms, 192 k-points): 17 s on 4 vCPUs (Intel Xeon).", "Together these used 2.2 vCPU-minutes."]}}